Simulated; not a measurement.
{"formula": "Ba4Nb2WO12", "space_group": "R3m", "property": "Seebeck coefficient against doping and temperature", "of": {"carriers": "holes"}, "method": {"name": "Boltzmann equation at a constant relaxation time, on r²SCAN's bands with spin–orbit coupling", "program": "The DFT code and BoltzTraP2 26.3.1", "known_error": "In our only tests with gaps over 1 eV in r²SCAN, on three oxides and TiCoSb, whose gaps reach 2.2 eV, it fell short of all 14 measured coefficients, typically by a third. Our checks add no k-points between the lines that a note describes, so a value can occasionally be off by several times what they show, above all where many bands cross near an edge, as in a supercell."}, "notes": ["Each mass is that of one parabolic band with as many holes and the same conductivity or Seebeck coefficient.", "The values without an axis are for grains of all orientations side by side.", "While one sign of carrier conducts, the coefficient depends on how the relaxation time changes with energy, and not on its length. The second set of values has scattering in proportion to the density of states, which in doped crystals missed measurements by more, nearly always falling short, and sometimes had the wrong sign.", "Doping only moves the Fermi level in the static crystal's bands, which is crude at 10²¹ per cm³. Phonon drag and polarons are left out, and whether the crystal can be so doped or so heated isn't calculated.", "The remaining notes are on the crystal's structure and ground state.", "In a wide-gap oxide of Ti, V, Nb, Ta, Mo or W, the gap in r²SCAN is typically 0 to 15% below the measured edge of absorption, by our tests."], "caution": "Some of these results are doubtful; see the notes after them.", "values": {"net_doping_per_cm3": [1e+18, 1e+19, 1e+20, 1e+21], "seebeck_coefficient_microvolt_per_K": {"300 K": [800, 601, 402, 203], "600 K": [839, 641, 442, 241], "900 K": [858, 660, 462, 261]}, "seebeck_coefficient_with_scattering_by_density_of_states_microvolt_per_K": {"300 K": [785, 586, 390, 208], "600 K": [854, 656, 457, 259], "900 K": [869, 671, 472, 271]}, "seebeck_coefficient_by_axis_microvolt_per_K": {"a": {"300 K": [809, 611, 412, 212], "600 K": [846, 647, 449, 247], "900 K": [863, 664, 466, 265]}, "c": {"300 K": [742, 544, 345, 139], "600 K": [767, 569, 370, 164], "900 K": [794, 596, 397, 196]}}, "conductivity_over_relaxation_time_1e18_per_ohm_m_s": {"300 K": [0.0051, 0.051, 0.51, 5.1], "600 K": [0.0047, 0.047, 0.47, 4.6], "900 K": [0.0043, 0.043, 0.43, 4.2]}, "conductivity_over_relaxation_time_by_axis_1e18_per_ohm_m_s": {"a": {"300 K": [0.0065, 0.065, 0.65, 6.7], "600 K": [0.0065, 0.065, 0.65, 6.4], "900 K": [0.006, 0.06, 0.6, 6.0]}, "c": {"300 K": [0.0022, 0.022, 0.22, 1.9], "600 K": [0.0012, 0.012, 0.12, 1.0], "900 K": [0.0008, 0.0079, 0.079, 0.7]}}, "fermi_level_below_the_valence_band_top_eV": {"300 K": [-0.18, -0.12, -0.06, 0.01], "600 K": [-0.4, -0.28, -0.16, -0.04], "900 K": [-0.64, -0.46, -0.28, -0.09]}, "conductivity_mass_in_electron_masses": {"300 K": [5.5, 5.5, 5.5, 5.6], "600 K": [6.0, 6.0, 6.0, 6.1], "900 K": [6.6, 6.6, 6.6, 6.7]}, "seebeck_mass_in_electron_masses": {"300 K": [11, 11, 11, 9.9], "600 K": [7.3, 7.3, 7.2, 6.8], "900 K": [5.6, 5.6, 5.6, 5.3]}, "highest_power_factor_over_relaxation_time_1e10_W_per_m_K2_s": {"300 K": 21, "600 K": 27, "900 K": 29}, "doping_at_that_power_factor_per_cm3": {"300 K": 1e+21, "600 K": 1e+21, "900 K": 1e+21}, "seebeck_coefficient_at_that_power_factor_microvolt_per_K": {"300 K": 203, "600 K": 241, "900 K": 261}, "gap_of_these_bands_eV": 3.17}, "structure": {"cell": {"a": 5.785, "c": 28.143}, "sites": [["Ba", "3a", 0, 0, 0], ["Ba", "3a", 0, 0, 0.1532], ["Ba", "3a", 0, 0, 0.4232], ["Ba", "3a", 0, 0, 0.5792], ["Nb", "3a", 0, 0, 0.2898], ["Nb", "3a", 0, 0, 0.7127], ["W", "3a", 0, 0, 0.8678], ["O", "9b", 0.1631, 0.8369, 0.3277], ["O", "9b", 0.1637, 0.8363, 0.7428], ["O", "9b", 0.1645, 0.8355, 0.9141], ["O", "9b", 0.1753, 0.8247, 0.503]], "relaxed_in": "r²SCAN", "starting_structure": "a calculated one from the Materials Project"}, "ground_state": {"method": "r²SCAN", "program": "dft", "energy_above_hull_meV_per_atom": 0, "magnetic_order": "none"}, "notes_on_the_results": {"notes": ["The holes are so heavy that they may hop rather than move in bands, which the calculation assumes.", "The bands have a gap of 3.17 eV, against a gap of 3.21 eV without spin–orbit coupling.", "Within 0.3 eV of their top, the valence bands have maxima at Γ (one valley), at the zone-boundary point k = (0, 0, 1.5) (one valley, 0.02 eV lower), at Γ (one valley, 0.04 eV lower) and at Γ (one valley, 0.30 eV lower). Here k is in the reciprocal axes of the conventional cell. Valleys with a barrier of under 15 meV between them count as one. Where two bands cross, the interpolation can make the crossing look like a valley.", "The sums count the calculated bands' states within 1.2 eV of the band edges, with BoltzTraP2's limit on the Fermi function's argument (fd._FD_XMAX) set to 60. For the second set, our script finds the mean squared velocity at each energy in bins of 0.005 meV, on up to eight randomly shifted k-meshes.", "BoltzTraP2 interpolated the bands from 189 k-points that symmetry leaves distinct, and misses further points near the edges by about 1 meV. The crystal's lattice planes lie up to 9.4 Å apart, so each k-point near a band edge was put on a line of 16 across the zone, at right angles to those planes. As a check, the sums were repeated with lines of half as many, and with a Fourier series that is smoother from one line to the next, each time with other random shifts. That changes the given tables of Seebeck coefficients and conductivities by 1% or less, with a coefficient's size taken as at least 86 μV/K and at most 500.", "The highest power factor is sought among the dopings of 10¹⁷ to 10²¹ per cm³ that give the coefficient the carriers' own sign, and leave the Fermi level within 0.5 eV of the gap. At 300, 600 and 900 K it is still rising at one of those limits."]}, "run_times": {"this_property": ["r²SCAN+SOC single point with band energies, 2 runs (19 atoms, 32 k-points): 26 s (bands at 28 k-points) and 42 s (bands at 64 k-points) on 16 vCPUs.", "r²SCAN+SOC single point with band energies (19 atoms, 32 k-points, bands at 131 k-points): 2.9 min on 16 vCPUs (Intel Xeon).", "BoltzTraP2, band interpolation and Boltzmann transport, 3 runs (19 atoms, 36 bands): from 72 s to 92 s (both of those: 189 irreducible k-points) on 4 vCPUs (AMD EPYC), summing to 4.0 min.", "BoltzTraP2, band interpolation and search for valleys (19 atoms, 36 bands, 64 irreducible k-points): 3 s on 4 vCPUs (Intel Xeon).", "Together these used 80 vCPU-minutes."]}}